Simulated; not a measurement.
{"formula": "LaCo4Ge4", "space_group": "I4/m", "property": "electric field gradients and quadrupole couplings", "method": {"name": "r²SCAN", "program": "dft", "known_error": "In our tests on 74 crystals, none a known magnet or with a U, 83 quadrupole couplings lay typically 10% from the measured ones, but small ones can be far off, and in four salts with nearly degenerate d orbitals Fe's Mössbauer splittings were mostly 1.6 to 3 times too large."}, "notes": ["The gradients are for atoms at rest. Vzz is the tensor's principal value of largest size. A coupling is the size of eQVzz/h, for the isotope's tabulated quadrupole moment Q (Stone, IAEA, INDC(NDS)-0833, 2021).", "The gradients are those of the magnetic state, whose order, uneven filling of the orbitals or slight distortion can give a site a gradient or an asymmetry that the structure's symmetry forbids. Where it makes a site's atoms differ, the largest is given. An NQR line leaves out the hyperfine field of that order, which would split it.", "The remaining notes are on the crystal's structure and ground state.", "r²SCAN puts the magnetic metals Cr, Fe and Co too low in energy beside many of their compounds, so one that has been made can seem unstable, most of all where that element is among its competing phases.", "r²SCAN can give a metal moments that are too large, or that the real one lacks, and can choose the wrong order."], "caution": "Some of these results are doubtful; see the notes after them.", "values": {"sites": {"La": {"Vzz_1e21_V_per_m2": 13.1, "asymmetry": 0.0, "isotope": "139La", "quadrupole_coupling_size_MHz": 65.4, "highest_NQR_line_MHz": 14.0}, "Co": {"Vzz_1e21_V_per_m2": -5.5, "asymmetry": 0.1, "Vzz_axis": "at right angles to c (towards a neighbouring Co)", "isotope": "59Co", "quadrupole_coupling_size_MHz": 55.8, "highest_NQR_line_MHz": 12.0}, "Ge": {"Vzz_1e21_V_per_m2": -8.58, "asymmetry": 0.75, "isotope": "73Ge", "quadrupole_coupling_size_MHz": 40.7, "highest_NQR_line_MHz": 6.46}}}, "structure": {"cell": {"a": 7.994, "c": 4.395}, "sites": [["La", "2a", 0, 0, 0], ["Co", "8h", 0.1019, 0.3833, 0], ["Ge", "8h", 0.2114, 0.6539, 0]], "relaxed_in": "r²SCAN", "starting_structure": "a calculated one from the Alexandria database"}, "ground_state": {"method": "r²SCAN", "program": "dft", "energy_above_hull_meV_per_atom": 83, "magnetic_order": "antiferromagnetic"}, "notes_on_the_results": {"notes": ["Among the atoms of Co, Vzz lies along 2 different directions.", "By Löwdin's projections, Co's d orbitals hold 7.94 electrons, and dxy + dx²−y² − (dxz + dyz)/2 − dz² is −0.13, with z along the axis of Vzz. These counts move charge from anions to cations, so they compare only between sites with like neighbours, and to about 0.03 electron. A positive imbalance makes Vzz more positive, but uneven p orbitals, which aren't counted, often outweigh it.", "At La and Ge, a coarser mesh of k-points may change the gradient by up to a quarter, or by 0.04 × 10²¹ V/m² where it is small."]}, "run_times": {"this_property": ["r²SCAN single point with electric field gradients, 2 runs (18 atoms, spin-polarised): 44 s (350 k-points) and 71 s (640 k-points) on 16 vCPUs (Intel Xeon).", "r²SCAN single point (18 atoms, 384 k-points, spin-polarised): 1.8 min on 16 vCPUs (Intel Xeon).", "Together these used 59 vCPU-minutes."]}}